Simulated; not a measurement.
{"formula": "Ni5As", "space_group": "C2/m", "property": "electric field gradients and quadrupole couplings", "method": {"name": "r²SCAN", "program": "our DFT code", "known_error": "In our tests on 74 crystals, none a known magnet or with a U, 83 quadrupole couplings lay typically 10% from the measured ones, but small ones can be far off, and in four salts with nearly degenerate d orbitals Fe's Mössbauer splittings were mostly 1.6 to 3 times too large."}, "notes": ["The gradients are for atoms at rest. Vzz is the tensor's principal value of largest size. A coupling is the size of eQVzz/h, for the isotope's tabulated quadrupole moment Q (Stone, IAEA, INDC(NDS)-0833, 2021). A site's number counts its element's sites in the structure's order.", "The gradients are those of the magnetic state, whose order, uneven filling of the orbitals or slight distortion can give a site a gradient or an asymmetry that the structure's symmetry forbids. Where it makes a site's atoms differ, the largest is given. An NQR line leaves out the hyperfine field of that order, which would split it."], "caution": "Some of these results are doubtful; see the notes after them.", "values": {"sites": {"Ni1": {"Vzz_1e21_V_per_m2": 2.82, "asymmetry": 0.05, "isotope": "61Ni", "quadrupole_coupling_size_MHz": 11.0, "highest_NQR_line_MHz": 5.52}, "Ni2": {"Vzz_1e21_V_per_m2": 1.53, "asymmetry": 0.48, "isotope": "61Ni", "quadrupole_coupling_size_MHz": 6.0, "highest_NQR_line_MHz": 3.11}, "Ni3": {"Vzz_1e21_V_per_m2": 1.16, "asymmetry": 0.77, "isotope": "61Ni", "quadrupole_coupling_size_MHz": 4.54, "highest_NQR_line_MHz": 2.49}, "As": {"Vzz_1e21_V_per_m2": -2.69, "asymmetry": 0.62, "Vzz_axis": "towards a neighbouring Ni", "isotope": "75As", "quadrupole_coupling_size_MHz": 20.2, "highest_NQR_line_MHz": 10.7}}}, "structure": {"cell": {"a": 7.797, "b": 3.571, "c": 4.977, "beta": 108.48}, "sites": [["Ni", "2a", 0, 0, 0], ["Ni", "4i", 0.3286, 0, 0.6704], ["Ni", "4i", 0.3367, 0, 0.1646], ["As", "2c", 0, 0, 0.5]], "relaxed_in": "r²SCAN", "starting_structure": "a calculated one from the Alexandria database"}, "ground_state": {"method": "r²SCAN", "program": "our DFT code", "energy_above_hull_meV_per_atom": 64, "magnetic_order": "ferromagnetic", "kind_of_order_is_decided_in_this_method": false}, "notes_on_the_results": {"notes": ["By Löwdin's projections, As's p orbital along the axis of Vzz holds 1.29 electrons, and the two across it 1.27 each on average. These counts move charge from anions to cations, so they compare only between sites with like neighbours, and to about 0.03 electron. In our tests an imbalance of under 0.2 electron followed the gradient poorly.", "The gradient at Ni1, Ni2 and Ni3 is less sure than the known error says. In our repeats of gradients over 0.3 × 10²¹ V/m² that passed our other checks, our DFT code's and VASP's sizes differed by over a quarter at 17 of 48 sites of Ni and 12 of 44 of Ir, against 4% of all others.", "At Ni1, Ni2 and Ni3, a coarser mesh of k-points may change the gradient by up to a quarter, or by 0.04 × 10²¹ V/m² where it is small.", "The remaining notes are on the crystal's structure and ground state.", "The magnetic order is undecided, since the lowest states are too close to rank with confidence. DFT often gives a metal weak moments that the real one lacks, so this one's may not be real."]}, "run_times": {"this_property": ["Our DFT code, r²SCAN single point with electric field gradients, 2 runs (6 atoms, spin-polarised): 1.9 min (3,240 k-points) and 3.0 min (6,480 k-points) on 16 vCPUs.", "Our DFT code, r²SCAN single point (6 atoms, 1,568 k-points, spin-polarised): 49 s on 16 vCPUs (AMD EPYC).", "Together these used 91 vCPU-minutes."]}}